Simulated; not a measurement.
{"formula": "FeBAs2O6", "space_group": "C2/c", "property": "electric field gradients and quadrupole couplings", "method": {"name": "r²SCAN+U+rVV10 (U = 2.5 eV on Fe)", "program": "dft", "known_error": "In our tests on 74 crystals, none a known magnet or with a U, 83 quadrupole couplings lay typically 10% from the measured ones, but small ones can be far off, and in four salts with nearly degenerate d orbitals Fe's Mössbauer splittings were mostly 1.6 to 3 times too large."}, "notes": ["The gradients are for atoms at rest. Vzz is the tensor's principal value of largest size. A coupling is the size of eQVzz/h, for the isotope's tabulated quadrupole moment Q (Stone, IAEA, INDC(NDS)-0833, 2021). A site's number counts its element's sites in the structure's order.", "The gradients are those of the magnetic state, whose order, uneven filling of the orbitals or slight distortion can give a site a gradient or an asymmetry that the structure's symmetry forbids. Where it makes a site's atoms differ, the largest is given. An NQR line leaves out the hyperfine field of that order, which would split it.", "The remaining notes are on the crystal's structure and ground state.", "In our tests on oxides, the gap in r²SCAN with a U missed measured ones by 0.5 eV on average, and was about as often too wide as too narrow.", "r²SCAN+U+rVV10 can choose the wrong magnetic order, or give one to a crystal that really has none."], "caution": "Some of these results are doubtful; see the notes after them.", "values": {"sites": {"Fe": {"Vzz_1e21_V_per_m2": 7.75, "asymmetry": 0.92}, "B": {"Vzz_1e21_V_per_m2": -0.44, "asymmetry": 0.45, "isotope": "11B", "quadrupole_coupling_size_MHz": 0.436, "highest_NQR_line_MHz": 0.225}, "As": {"Vzz_1e21_V_per_m2": -25.2, "asymmetry": 0.1, "Vzz_axis": "at 57° to its shortest bond (to O)", "isotope": "75As", "quadrupole_coupling_size_MHz": 189, "highest_NQR_line_MHz": 94.8}, "O1": {"Vzz_1e21_V_per_m2": 8.69, "asymmetry": 0.85, "isotope": "17O", "quadrupole_coupling_size_MHz": 5.38, "highest_NQR_line_MHz": 1.46}, "O2": {"Vzz_1e21_V_per_m2": -3.75, "asymmetry": 0.78, "isotope": "17O", "quadrupole_coupling_size_MHz": 2.32, "highest_NQR_line_MHz": 0.636}, "O3": {"Vzz_1e21_V_per_m2": 12.7, "asymmetry": 0.56, "isotope": "17O", "quadrupole_coupling_size_MHz": 7.88, "highest_NQR_line_MHz": 2.24}}}, "structure": {"cell": {"a": 13.879, "b": 7.992, "c": 4.903, "beta": 110.89}, "sites": [["Fe", "4e", 0, 0.1146, 0.25], ["B", "4e", 0, 0.8013, 0.25], ["As", "8f", 0.1827, 0.3653, 0.1566], ["O", "8f", 0.0488, 0.2973, 0.0214], ["O", "8f", 0.0742, 0.0918, 0.6798], ["O", "8f", 0.1707, 0.4325, 0.492]], "relaxed_in": "r²SCAN+U+rVV10 (U = 2.5 eV on Fe)", "starting_structure": "a calculated one from the Alexandria database"}, "ground_state": {"method": "r²SCAN+U+rVV10", "program": "dft", "energy_above_hull_meV_per_atom": 139, "magnetic_order": "antiferromagnetic"}, "notes_on_the_results": {"notes": ["Among the atoms of As, Vzz lies along 2 different directions.", "By Löwdin's projections, As's p orbital along the axis of Vzz holds 0.94 electrons, and the two across it 0.57 each on average. These counts move charge from anions to cations, so they compare only between sites with like neighbours, and to about 0.03 electron. In our tests such counts followed large changes of a gradient, but not always those of about 10%.", "Where the asymmetry is near 1, Vzz's sign and axis say little."]}, "run_times": {"this_property": ["r²SCAN+U+rVV10 single point with electric field gradients (20 atoms, 144 k-points, spin-polarised): 53 s on 16 vCPUs (AMD EPYC).", "r²SCAN+U+rVV10 single point (20 atoms, 144 k-points, spin-polarised): 61 s on 16 vCPUs (AMD EPYC).", "Together these used 30 vCPU-minutes."]}}